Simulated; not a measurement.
{"formula": "Ba6Rh2PtAu", "space_group": "R3", "property": "Bader charges", "method": {"name": "r²SCAN, with Bader's analysis of the density", "program": "our DFT code", "known_error": "In our tests on over 100 crystals, our DFT code's and VASP's mean charges of an element differed by 0.01 e in the median, and by about 0.3 e at most, in perchlorates, where our DFT code's match a calculation with all the electrons."}, "notes": ["A Bader charge is not an oxidation state: in a salt it's usually smaller, and in an alloy it also counts how the atoms share the space.", "Our own script averages the atoms' charges, and gives any maximum of the density on a bond between two like atoms of a non-metal or metalloid to those atoms.", "Electrons between the atoms, as in an electride, count as an atom's unless the density has a maximum there.", "The values leave out spin–orbit coupling."], "values": {"mean_charges_e": {"Ba": 1.06, "Rh": -1.72, "Pt": -1.63, "Au": -1.3}, "mean_basin_volumes_Å3": {"Ba": 34.7, "Rh": 43.8, "Pt": 43.9, "Au": 46.9}}, "structure": {"cell": {"a": 7.853, "c": 21.724}, "sites": [["Ba", "9b", 0.0049, 0.3534, 0], ["Ba", "9b", 0.0128, 0.6359, 0.5037], ["Rh", "3a", 0, 0, 0.2421], ["Rh", "3a", 0, 0, 0.7395], ["Pt", "3a", 0, 0, 0.9307], ["Au", "3a", 0, 0, 0.4334]], "relaxed_in": "r²SCAN", "starting_structure": "a calculated one from the Alexandria database"}, "ground_state": {"method": "r²SCAN", "program": "our DFT code", "energy_above_hull_meV_per_atom": 68, "magnetic_order": "none"}, "run_times": {"this_property": ["Our DFT code, r²SCAN single point with Bader charges (10 atoms, 245 k-points): 17 s on 16 vCPUs (AMD EPYC)."]}}